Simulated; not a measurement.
{"formula": "RhPt5", "space_group": "C2/m", "property": "Bader charges", "method": {"name": "r²SCAN, with Bader's analysis of the density", "program": "our DFT code", "known_error": "In our tests on over 100 crystals, our DFT code's and VASP's mean charges of an element differed by 0.01 e in the median, and by about 0.3 e at most, in perchlorates, where our DFT code's match a calculation with all the electrons."}, "notes": ["A Bader charge is not an oxidation state: in a salt it's usually smaller, and in an alloy it also counts how the atoms share the space.", "Our own script averages the atoms' charges, and gives any maximum of the density on a bond between two like atoms of a non-metal or metalloid to those atoms.", "Electrons between the atoms, as in an electride, count as an atom's unless the density has a maximum there.", "The values leave out spin–orbit coupling.", "The remaining notes are on the crystal's structure and ground state.", "The magnetic orders were compared without spin–orbit coupling, which is strong on Rh, and can change which is lowest.", "r²SCAN can give a metal moments that are too large, or that the real one lacks, and can choose the wrong order."], "values": {"mean_charges_e": {"Rh": 0.28, "Pt": -0.06}, "mean_basin_volumes_Å3": {"Rh": 13.5, "Pt": 15.4}}, "structure": {"cell": {"a": 12.139, "b": 2.771, "c": 5.542, "beta": 103.21}, "sites": [["Rh", "2a", 0, 0, 0], ["Pt", "2c", 0, 0, 0.5], ["Pt", "4i", 0.3356, 0, 0.6698], ["Pt", "4i", 0.3349, 0, 0.1658]], "relaxed_in": "r²SCAN", "starting_structure": "a calculated one from the Alexandria database"}, "ground_state": {"method": "r²SCAN", "program": "our DFT code", "energy_above_hull_meV_per_atom": 7, "magnetic_order": "ferromagnetic"}, "run_times": {"this_property": ["Our DFT code, r²SCAN single point with Bader charges (6 atoms, 972 k-points, spin-polarised): 43 s on 16 vCPUs (Intel Xeon)."]}}